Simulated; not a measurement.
{"formula": "LaPdGa6", "space_group": "P4/mmm", "property": "electron–phonon coupling and superconductivity", "method": {"name": "Harmonic phonons and their coupling to the electrons by linear response in r²SCAN, without spin–orbit coupling, and then the isotropic Eliashberg equations, with an assumed μ* of 0.13, the conventional value (arXiv:cond-mat/9604124), which we take at the phonons' root mean square energy", "program": "dft", "known_error": "In our tests on 39 superconductors it gave 0.3 to 5.5 times the measured transition temperature, and typically 1.3 times, on 20 its λ was typically 1.5 times the value inferred from experiment, and a few metals that hardly superconduct, or don't, got transitions of up to 12 K."}, "notes": ["The mesh of phonons stands for a supercell 12 Å wide. The electrons' smearing of 0.4 eV, with which the phonons were calculated, can hide a weak charge-density wave. For the sums over the Fermi surface, the phonons and their coupling were interpolated onto a much denser mesh.", "Our own script gets the gap at 0 K, which is Δ and not 2Δ, from the isotropic transition by Mitrović's fit, the coherence length from that gap, and the penetration depth from λ and the plasma energy, as means over directions for a crystal without defects."], "caution": "Some of these results are doubtful; see the notes after them.", "values": {"electron_phonon_coupling_lambda": 0.47, "lambda_by_the_element_that_moves": {"La": 0.08, "Pd": 0.06, "Ga": 0.33}, "three_lowest_branches_share_of_lambda_percent": 28, "most_strongly_coupled_share_of_the_zone_that_gives_half_of_lambda_percent": 37, "superconducting_temperature_K": 0.56, "superconducting_temperature_at_other_mu_star_K": {"0.10": 1.0, "0.16": 0.26}, "superconducting_temperature_anisotropic_K": 0.56, "superconducting_temperature_by_mcmillans_formula_K": 0.66, "superconducting_temperature_by_allen_and_dynes_formula_K": 0.68, "superconducting_gap_meV": 0.085, "london_penetration_depth_nm": 51, "coherence_length_nm": 1300, "sommerfeld_coefficient_with_phonon_enhancement_mJ_per_K2_per_mol_of_formula_units": 8.0, "states_of_both_spins_at_fermi_level_per_eV_per_atom": 0.29, "plasma_energy_eV": 4.7, "root_mean_square_fermi_speed_1e6_m_per_s": 0.75, "coupling_weighted_logarithmic_mean_phonon_energy_meV": 11, "coupling_weighted_root_mean_square_phonon_energy_meV": 15, "lambda_times_mean_square_phonon_energy_meV2": 100, "phonon_energy_below_which_half_of_lambda_lies_meV": 11, "highest_phonon_energy_meV": 32}, "structure": {"cell": {"a": 4.386, "c": 7.888}, "sites": [["La", "1a", 0, 0, 0], ["Pd", "1b", 0, 0, 0.5], ["Ga", "2h", 0.5, 0.5, 0.1536], ["Ga", "4i", 0, 0.5, 0.3298]], "relaxed_in": "r²SCAN", "starting_structure": "a calculated one from the Materials Project"}, "ground_state": {"method": "r²SCAN", "program": "dft", "energy_above_hull_meV_per_atom": 0, "magnetic_order": "none"}, "notes_on_the_results": {"notes": ["The anisotropic transition temperature is from equations that let the gap vary over the Fermi surface, and follow the density of states away from the Fermi level. At a quarter of that temperature, the middle 90% of the states at the Fermi level have gaps of 0.071 to 0.098 meV, a spread of 32% of their mean. With a transition under 1 K, that spread is unsure, and isn't among the values.", "With an eighth of the points on the mesh for the Fermi surface, λ comes out within 1%, and the transition within 0.1 K. The full mesh's density of states is within 3% of the converged one. The phonons' own mesh wasn't refined. At q = (0, 0, 0.5), q = (0.5, 0, 0.5) and q = (0.5, 0.5, 0.5) in the reciprocal axes of the cell that is given, where a distortion would double the primitive cell, the phonons are merely interpolated, so an instability there could be missed."]}, "run_times": {"this_property": ["r²SCAN single point, 2 runs (8 atoms): 6 s (64 k-points) and 16 s (576 k-points) on 4 vCPUs (AMD EPYC).", "r²SCAN relaxation (8 atoms, 294 k-points, 5 steps): 18 s on 4 vCPUs (AMD EPYC).", "r²SCAN DFPT electron–phonon coupling with its ground state, Boltzmann resistivity and Eliashberg equations (8 atoms, 216 k-points, 8-point q-mesh, 4,096-point fine k- and q-mesh): 37 min on 60 vCPUs (Intel Xeon).", "Together these used 37 vCPU-hours."]}}